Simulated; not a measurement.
{"material": "amorphous Al₇₅Hf₁₅Sr₁₀ oxide", "nominal_atomic_percent": {"Al": 29.7, "Hf": 5.94, "O": 60.4, "Sr": 3.96}, "how_its_cells_were_made": "The learned potential PET-MAD-S 1.6 cooled 6 melts of about 101 atoms (starting temperature 3100 to 3600 K) at 68 to 80 K/ps, with its pressure corrected to DFT's, to 45% of their starting temperature, and then to 300 K in a few ps. VASP, in r²SCAN+rVV10 without spin, then relaxed each glass's atoms and volume at 0 K. Springs kept the hot anions from pairing. So fast a quench leaves more disorder than a real glass has, and the composition may really crystallise or unmix.", "cell": "Number 2 of 6. One cell's values scatter about the glass's.", "atoms_in_the_cell": {"Al": 30, "Hf": 6, "O": 61, "Sr": 4}, "structure": {"method": "A learned potential's quench, last relaxed in r²SCAN+rVV10 by our DFT code.", "cubic_cell_side_angstrom": 10.674, "positions_angstrom": {"Al": [[8.78, 0.82, 0.12], [9.13, 3.76, 10.34], [3.46, 9.14, 3.09], [5.21, 5.45, 1.04], [6.36, 7.36, 9.48], [0.24, 10.22, 2.25], [0.79, 5.92, 9.03], [2.69, 7.32, 5.35], [3.84, 3.12, 7.96], [6.34, 2.51, 0.75], [1.17, 9.17, 10.0], [9.29, 4.73, 7.7], [4.47, 9.09, 10.64], [2.78, 0.99, 9.87], [8.5, 10.44, 3.32], [5.6, 10.5, 2.76], [6.13, 5.56, 3.63], [4.14, 6.41, 8.1], [5.33, 4.18, 5.73], [7.01, 8.05, 1.66], [6.91, 6.87, 6.47], [8.52, 4.23, 2.41], [5.29, 2.97, 3.18], [0.16, 9.55, 5.47], [9.26, 8.66, 10.16], [2.81, 6.86, 10.47], [6.28, 4.5, 8.86], [2.44, 1.14, 2.51], [2.44, 6.17, 2.87], [9.64, 7.4, 7.63]], "Hf": [[5.91, 0.93, 8.96], [7.9, 9.67, 7.53], [7.53, 2.38, 5.99], [10.4, 1.95, 4.49], [10.17, 6.59, 1.56], [2.64, 3.79, 4.51]], "O": [[6.25, 5.73, 10.34], [2.03, 10.05, 2.66], [8.83, 6.0, 2.93], [6.06, 6.48, 7.94], [8.61, 7.78, 0.89], [3.86, 7.35, 6.63], [9.22, 0.29, 1.77], [7.09, 9.47, 2.82], [9.49, 3.47, 3.67], [0.07, 9.21, 0.71], [4.3, 0.05, 9.91], [3.54, 6.1, 1.22], [2.1, 5.76, 4.89], [4.58, 1.51, 7.61], [1.03, 3.11, 5.39], [2.54, 2.53, 9.0], [6.94, 4.1, 3.23], [6.06, 6.62, 2.24], [1.96, 4.46, 2.73], [4.59, 4.59, 3.94], [6.13, 9.63, 8.4], [0.01, 7.96, 9.16], [8.36, 1.03, 4.57], [9.23, 3.34, 6.55], [7.03, 0.95, 0.04], [2.52, 1.46, 0.84], [3.48, 2.19, 3.46], [0.87, 7.0, 2.83], [5.88, 2.88, 9.67], [4.47, 4.68, 8.56], [4.52, 10.13, 4.11], [0.13, 0.55, 5.94], [1.68, 8.72, 5.54], [4.54, 9.5, 1.72], [10.05, 9.63, 3.78], [9.88, 4.65, 1.06], [6.97, 8.58, 6.15], [0.06, 6.03, 7.41], [5.13, 3.73, 1.44], [5.93, 1.49, 2.32], [10.56, 4.35, 9.12], [0.7, 1.36, 2.87], [9.79, 2.11, 10.2], [2.48, 6.24, 8.81], [8.95, 10.25, 9.48], [5.85, 2.6, 4.93], [8.2, 7.87, 8.82], [9.68, 8.84, 6.64], [8.11, 4.45, 9.01], [3.7, 3.78, 6.3], [4.46, 7.54, 9.55], [2.65, 8.6, 0.05], [1.07, 6.23, 0.13], [7.89, 3.33, 0.95], [7.48, 0.99, 7.42], [1.54, 10.63, 9.17], [3.4, 7.51, 3.66], [6.26, 8.54, 0.16], [8.52, 6.19, 6.74], [6.47, 3.79, 7.07], [6.16, 5.82, 5.33]], "Sr": [[10.32, 5.49, 4.83], [1.48, 3.64, 0.54], [4.39, 9.8, 6.49], [0.32, 1.84, 8.01]]}}, "density": {"method": "The volume that VASP's r²SCAN+rVV10 gave after the learned potential's quench.", "known_error": "It was 4% from the measured density (root mean square) in 45 oxide glasses and dense films.", "g_per_cm3": 4.38}, "thermal_conductivity": {"method": "Calculated by the harmonic theory of Allen and Feldman, in r²SCAN+rVV10 without spin, by our plane-wave PAW DFT code. That relaxed the cell's atoms again at its volume, to 0.003 eV/Å, and found its force constants by perturbation theory, at 500 eV and Γ. They were interpolated to 4×4×4 wavevectors, with the long-ranged forces of the Born charges. A mode's diffusivity sums its couplings to the others by the heat flux, and we gave that sum's delta function a Gaussian's standard deviation of 1.4 meV, which is four spacings of the lower half of the modes. The modes have Bose–Einstein statistics, and the structure is frozen at every temperature. Anharmonicity, the long free paths of sound waves, any electrons' heat and a film's interfaces are left out.", "known_error": "It usually reads low, and it failed its check on films. For about 55 bulk oxide glasses at room temperature, it gave a median 0.8 of the measured value, and 0.65 to 1.1 for eight in ten. About a quarter of those were measured as diffusivities, which we multiplied by our own heat capacities. For 19 oxide and nitride films the median was 0.8 too, but that range was 0.5 to 1.6, and it predicted the changes between one laboratory's films no better than assuming none. In–Zn and In–Ga–Zn oxides read 0.45 to 0.75, and no oxide of Hf or Zr could be checked. Other temperatures are nearly unchecked, and the cold values can be much lower still, as Si₃N₄'s was at 100 K.", "at_300_k_w_per_m_k": 0.984, "along_x_y_and_z_at_300_k_w_per_m_k": [1.02, 0.927, 1.01], "by_temperature_w_per_m_k": {"100 K": 0.393, "150 K": 0.605, "200 K": 0.77, "250 K": 0.893, "300 K": 0.984, "400 K": 1.1, "500 K": 1.17, "600 K": 1.21}}, "dielectric_response": {"method": "Perturbation theory in r²SCAN+rVV10 by our DFT code, on a shifted 2×2×2 mesh, with the ions' part from the harmonic modes at Γ. One soft mode can dominate that part in a cell.", "known_error": "These weren't themselves checked against measurements. In 356 oxide cells both constants were a median 2% above those of a method in VASP, whose static constant erred by about 25% against measured oxides. That one was 1.6 to 1.8 times too high for five of nine films with much La or Zr, and only 0.4 to 0.6 of the four highest measured constants, those of Nb₂O₅, SrTa₂O₆, LaLuO₃ and a bismuth borate.", "electronic_dielectric_constant": 3.01, "static_dielectric_constant": 10.3, "mean_born_charges_e": {"Al": 2.78, "Hf": 4.36, "O": -1.96, "Sr": 2.46}}, "run_times": ["r²SCAN+rVV10 relaxation, perturbation theory with a field and Allen–Feldman sums in our DFT code (101 atoms): 475 s on 16 vCPUs (AMD EPYC)."]}